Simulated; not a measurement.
{"formula": "CrTeBr", "space_group": "P3m1", "property": "effective masses", "method": {"name": "r²SCAN+rVV10 without spin–orbit coupling or phonons, as the bare bands' conductivity masses, averaged over each edge's carriers at 300 K", "program": "The DFT code and BoltzTraP2 26.3.1", "known_error": "We have no test on magnets, whose masses depend strongly on the functional."}, "notes": ["A carrier's mass is the harmonic mean over directions.", "The distance to the next band is the least at one k-point, among the states within 0.1 eV of the edge.", "A density-of-states mass is that of one band with both spins which would hold as many carriers.", "Spin–orbit coupling on its heavy atoms can change the masses markedly.", "Spin–orbit coupling splits a degenerate valence top, and can make the holes' density-of-states mass lighter.", "The moments are held in their order, which a real crystal may have lost at 300 K. Another order, even of nearly the same energy, can halve or double a heavy mass.", "The remaining notes are on the crystal's structure and ground state.", "Without a U, the gap in r²SCAN+rVV10 of a compound with moments on an open d shell can be several times too narrow.", "With spin–orbit coupling a gap in r²SCAN+rVV10 is usually too narrow, so it needn't be nearer the real one than the gap without.", "r²SCAN+rVV10 can choose the wrong magnetic order, or give one to a crystal that really has none."], "caution": "The crystal's structure or ground state is in some doubt; see the notes after the results.", "values": {"electron_mass_mₑ": 1.2, "electron_masses_by_direction_mₑ": {"in the ab plane": 1.2, "along c": 1.1}, "electron_density_of_states_mass_mₑ": 1.7, "effective_density_of_conduction_states_at_300_K_per_cm3": 5.7e+19, "conduction_bottom_at": "K", "distance_to_the_next_conduction_band_of_its_spin_eV": 0.41, "distance_to_the_conduction_bottom_of_the_other_spin_eV": 1.01, "hole_mass_mₑ": 0.74, "hole_masses_by_direction_mₑ": {"in the ab plane": 0.51, "along c": 8.2}, "hole_density_of_states_mass_mₑ": 1.2, "effective_density_of_valence_states_at_300_K_per_cm3": 3.5e+19, "valence_top_at": "Γ", "distance_to_the_next_valence_band_of_its_spin_eV": 0.0, "distance_to_the_valence_top_of_the_other_spin_eV": 0.47}, "structure": {"cell": {"a": 3.771, "c": 6.477}, "sites": [["Cr", "1a", 0, 0, 0], ["Te", "1b", "1/3", "2/3", 0.24], ["Br", "1c", "2/3", "1/3", 0.7663]], "relaxed_in": "r²SCAN+rVV10", "starting_structure": "a calculated one from the Alexandria database"}, "ground_state": {"method": "r²SCAN+rVV10", "program": "dft", "energy_above_hull_meV_per_atom": 0, "magnetic_order": "ferromagnetic", "kind_of_order_is_decided_in_this_method": false}, "notes_on_the_results": {"notes": ["Two bands of one spin meet at the valence top, to within 5 meV.", "The remaining notes are on the crystal's structure and ground state.", "The magnetic order is undecided, since the lowest states are too close to rank with confidence.", "The gap depends on the order: in r²SCAN+rVV10 and on the same k-points, another state, with opposed spins and no net moment, has a gap that is 0.24 eV wider."]}, "run_times": {"this_property": ["r²SCAN+rVV10 single point with band energies, 2 runs (3 atoms, 576 k-points, spin-polarised): 16 s (bands at 94 k-points) and 17 s (bands at 251 k-points) on 4 vCPUs (Intel Xeon).", "r²SCAN+rVV10 single point with band energies, 3 runs (3 atoms, 576 k-points, spin-polarised): from 6 s (bands at 292 k-points) to 15 s (bands at 320 k-points) on 16 vCPUs, summing to 30 s.", "BoltzTraP2, band interpolation and Boltzmann transport (3 atoms, 5 bands, 597 irreducible k-points): 15 s on 4 vCPUs (Intel Xeon).", "Together these used 11 vCPU-minutes."]}}